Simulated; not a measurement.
{"formula": "Ag3AsS4", "space_group": "Pmn2_1", "property": "point defect", "of": {"defect": "Ag vacancy", "site": ["Ag", "4b", 0.2327, 0.3096, 0.46]}, "method": {"name": "HSE06 supercell at one k-point, with the atoms held where r²SCAN left them after a search in PBEsol, and corrected for its size", "program": "VASP 6.6.1, with our DFT code for the band gap and the permittivities, and pydefect 0.10.1 for the correction", "known_error": "This sort of defect wasn't checked systematically, but donors' levels deeper than 0.1 eV were 0.3 eV from measured ones on average, and anion vacancies' 0.5 eV."}, "notes": ["Charges from +1 to −1 were calculated, in a supercell of 48 atoms whose images lie 9.6 Å apart. There, at one mean-value k-point, away from Γ, VASP relaxed eleven defect structures with PBEsol, and then, with r²SCAN, the best at each charge that the defect held. A relaxation stops, often at its first step in the second functional, once it is predicted to gain under 4 meV more in the first or 8 meV in the second, and that gain is counted. One that runs out of steps may have up to 50 meV left. The size correction (after Kumagai and Oba) uses a static permittivity of 9.7 to 10.3 by axis. Of two sites it is on the one that is lowest at a charge of −1, by 0.02 eV in PBEsol. Its other charges were started only there, and on another site its levels may differ.", "A shallow level's depth isn't the hybrid's own, since the model takes its mass and permittivity from the study in r²SCAN.", "The remaining notes are on the crystal's structure and ground state.", "r²SCAN puts Cu's and Ag's filled d levels too high, so such a compound's gap is typically 0.6 to 1.1 eV too narrow, and can close."], "caution": "Some of these results are doubtful; see the notes after them.", "values": {"host_band_gap_eV": 1.56, "stable_charges": [0, -1], "transition_levels": [{"charges": "0/-1", "above_valence_band_eV": 0.12, "below_conduction_band_eV": 1.44, "kind": "shallow acceptor"}]}, "structure": {"cell": {"a": 7.817, "b": 6.987, "c": 6.615}, "sites": [["Ag", "2a", 0, 0.1495, 0], ["Ag", "4b", 0.2327, 0.3096, 0.46], ["As", "2a", 0, 0.8143, 0.4792], ["S", "2a", 0, 0.1029, 0.6101], ["S", "2a", 0, 0.8132, 0.1485], ["S", "4b", 0.2294, 0.6592, 0.5839]], "relaxed_in": "r²SCAN", "starting_structure": "a measured one from the Crystallography Open Database"}, "ground_state": {"method": "r²SCAN", "program": "our DFT code", "energy_above_hull_meV_per_atom": 0, "magnetic_order": "none"}, "notes_on_the_results": {"notes": ["VASP then ran HSE06 on three of the defect's structures and on the perfect cell, with the atoms held. Those are the states that were stable in r²SCAN or might become so, and the hybrid hasn't tested any other charge. The valence-band top is the perfect cell's highest level, moved by r²SCAN's step from its k-point to the true top, and the gap of 1.6 eV is HSE06's by our DFT code.", "As the Fermi level rises through the gap, the defect's charge goes from 0 to −1. (0/−1) is shallow: no deeper state of its hole was found, and a hydrogen-like model with a calculated band mass of 0.91 free-electron masses binds it by roughly 0.12 eV. No positive state was found to be stable in the gap (though the crossing (+1/−1) lies only 0.23 eV inside the valence band).", "Counting from the valence-band top, the study from r²SCAN's energies, in the same gap, has (0/−1) shallow, about 0.12 eV from the valence-band top by a hydrogen-like model.", "At a charge of −1, its 4 nearest S (at first 2.51 to 2.58 Å away) move about 0.15 Å inwards.", "In HSE06 some of the charge is in a band at a charge of 0, so that state is left out.", "These further numbers aren't settled. A state at a charge of 0 isn't counted, since some of the charge is in a band. If it is counted, then by HSE06's own states, at +1, 0 and −1, (0/−1) lies 0.05 eV above the valence-band top. The energy of so spread a hole depends on the cell. At its one k-point, the perfect crystal's highest filled level lies 0.22 eV below the valence-band top, and the hole gains up to 0.12 eV by exchange with itself."]}, "run_times": {"this_property": ["Our DFT code, r²SCAN single point (16 atoms, 36 k-points): 10 s on 4 vCPUs (AMD EPYC).", "Our DFT code, HSE06 single point with band energies (16 atoms, 54 k-points, bands at 2 k-points): 3.8 min on 16 vCPUs (AMD EPYC).", "Our DFT code, r²SCAN single point with band energies (16 atoms, 54 k-points, bands at 4 k-points): 17 s on 4 vCPUs (AMD EPYC).", "Our DFT code, r²SCAN DFPT Γ-point phonons, permittivity and Born charges with their ground state (16 atoms, 72 k-points, 294-point k-mesh for the density and further k-points of its own for the field's response): 5.4 min on 16 vCPUs (AMD EPYC).", "pydefect, finite-size charge corrections, 11 runs: 2 to 3 s each on 4 vCPUs (AMD EPYC), summing to 25 s.", "Its runs, timed or not, include those on the perfect crystal, and the semilocal search for the defect's structures."]}}